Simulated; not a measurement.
{"formula": "Mg4Pd2Sn3", "space_group": "C2/m", "property": "optical response and colour of a metal", "method": {"name": "r²SCAN", "program": "dft", "known_error": "In our tests on 21 metals, its reflectance near 633 nm missed the measured one by 4 percentage points in the median, but by 19 to 28 in copper, TiN and AuAl₂, and in an earlier test by 38 in VN."}, "notes": ["The spectrum is that of independent particles, without local fields or spin–orbit coupling. The free electrons' damping isn't calculated, but taken as 0.1 eV. The transitions between bands are smeared by 0.1 eV, and their lifetimes, which would smooth peaks and dips, are left out.", "A reflectance is a flat surface's at normal incidence, and the colour is that of its mirror reflection in daylight. They and ε are means over polarisations. The film is free-standing and has that mean ε, and the sunlight is AM1.5G. The sphere is far smaller than the wavelength, and a value for a range is a mean over photon energy.", "The lowest plasmon is taken as the first energy at which ε₁ rises through zero with an ε₂ under 2, or under 5 if that zero is sharp. The strongest peak of energy loss can lie far higher. Over 8 eV ε₁ often grazes zero, so the plasmon can be many eV wide, and another zero could have counted. Its energy hasn't been tested against measurement."], "structure": {"cell": {"a": 14.211, "b": 4.504, "c": 5.794, "beta": 94.9}, "sites": [["Mg", "4i", 0.2115, 0, 0.1513], ["Mg", "4i", 0.4142, 0, 0.6465], ["Pd", "4i", 0.405, 0, 0.1346], ["Sn", "2a", 0, 0, 0], ["Sn", "4i", 0.1639, 0, 0.6456]], "relaxed_in": "r²SCAN", "starting_structure": "a calculated one from the Alexandria database"}, "values": {"unscreened_plasma_energy_of_free_electrons_eV": 5.18, "least_unscreened_plasma_energy_over_polarisations_eV": 4.88, "polarisation_of_plasmon_and_onset": "in the direction in which the crystal conducts best", "lowest_plasmon_eV": 13.27, "interband_onset_eV": null, "reflectance_percent": {"450 nm": 59, "550 nm": 58, "633 nm": 61, "650 nm": 62}, "permittivity_at_633_nm": {"ε1": -6.9, "ε2": 18}, "interband_ε2": {"0.5 eV": 81, "0.75 eV": 50, "1 eV": 42, "1.25 eV": 27, "1.5 eV": 21, "2 eV": 17, "3 eV": 14, "5 eV": 5.1}, "plasmonic_quality_−ε1/ε2_at_633_nm": 0.38, "colour_CIELAB": {"L*": 81, "a*": 2, "b*": 0, "C*": 2}, "sunlight_absorbed_by_an_opaque_piece_percent": 32, "daylight_through_a_10_nm_film_percent": 24, "width_of_hyperbolic_range_eV": 0.0, "absorption_of_a_small_sphere_in_water_um2_per_um3": {"400 to 700 nm": 16, "700 to 1350 nm": 4.5}, "mean_interband_ε2_from_800_to_2500_nm": 41}, "ground_state": {"method": "r²SCAN", "program": "dft", "energy_above_hull_meV_per_atom": 81, "magnetic_order": "none"}, "notes_on_the_results": {"notes": ["The free electrons' plasma energy is 5.18 eV (5.5 at 18° from c, 5.1 along b and 4.9 at 13° from a). The plasmon is given for light polarised in the direction in which the crystal conducts best. With the transitions between bands, the lowest plasmon lies at 13.27 eV, where that polarisation's ε₁ rises through zero and ε₂, with the free electrons' part, is 0.68.", "For light polarised in the direction in which the crystal conducts best, the ε₂ of the transitions between bands is already over 1 at 0.3 eV, the lowest energy that is looked at, so no onset is given. A clear window, in which it stays under 1 just above the plasmon, is looked for only where the plasmon lies under 5 eV.", "At 633 nm, depending on the polarisation, the reflectance runs from 59 to 64%, a contrast of 5 points.", "The absorption of a small sphere of it in water has no strong, clear peak between 0.5 and 5 eV, but rises to 102 μm² per μm³ by 5 eV. The sphere's plasmon needs ε₁ near −3.5 and a small ε₂."]}, "run_times": {"this_property": ["r²SCAN single point with independent-particle optics (9 atoms, 360 k-points, 180-point k-mesh for the optics, 125 bands, k·p interpolation between the k-points): 2.5 min on 4 vCPUs (AMD EPYC)."]}}